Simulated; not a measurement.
{"formula": "UFe4P12", "space_group": "Im-3", "property": "band gap", "method": {"name": "HSE06, without phonons or spin–orbit coupling", "program": "dft", "known_error": "We have no test on such magnets, and in our tests on four magnetic dioxides of actinides HSE06 missed the measured gap by 0.3 eV on average."}, "notes": ["The least direct gap is taken within one spin.", "If this gap lies between the filled and the empty d levels of Fe, HSE06 may overstate it, since in pyrite it sets such levels over 1 eV farther apart than GW does (Zhang and Jiang, 2021, Front. Chem. 9, 747972).", "HSE06's band edges were sought on its k-mesh, at points where the ground state's bands lie at or near their edges, and where its own levels pointed to a narrower gap. So a place that symmetry doesn't fix is usually taken from those bands, and is only rough.", "Spin–orbit coupling, which is left out, splits a partly filled f shell, and may change this gap markedly.", "Coordinates of k are in the reciprocal axes of the conventional cell.", "The remaining notes are on the crystal's structure and ground state.", "A partly filled 5f shell has several states in r²SCAN, and a calculation can end in one that is up to 0.1 eV per atom above the lowest, with another gap and another ranking of the magnetic orders.", "The ground state's moments on uranium are the spins alone, without the orbital moments that spin–orbit coupling brings. The real moments on uranium, and their order, may be quite different, or they may vanish.", "r²SCAN can choose the wrong magnetic order, or give one to a crystal that really has none."], "structure": {"cell": {"a": 7.746}, "sites": [["U", "2a", 0, 0, 0], ["Fe", "8c", 0.25, 0.25, 0.25], ["P", "24g", 0, 0.1511, 0.35]], "relaxed_in": "r²SCAN", "starting_structure": "a calculated one from the Materials Project"}, "values": {"band_gap_eV": 1.08, "gap_type": "between opposite spins", "valence_top_at": "Γ", "conduction_bottom_at": "near k = (0.33, 0.33, 0)", "least_direct_gap_eV": 1.27, "least_direct_gap_at": "Γ", "band_gap_with_spin_orbit_eV": null}, "measured": ["Measured: band gap 0.05 eV (filled skutterudite, single crystal, transport gap from exp(Eg/2kT) fit, resistivity vs temperature)."], "ground_state": {"method": "r²SCAN", "program": "dft", "energy_above_hull_meV_per_atom": 0, "band_gap_eV": 0.38, "band_gap_with_spin_orbit_eV": 0.35, "magnetic_order": "ferromagnetic", "kind_of_order_is_decided_in_this_method": false}, "notes_on_the_results": {"notes": ["The valence top is in the minority spin, and the conduction bottom in the other.", "HSE06 with spin–orbit coupling isn't set up here for magnets. The change that the coupling makes in r²SCAN would leave a gap of 1.05 eV, but what it does to this partly filled shell there needn't hold in HSE06."]}, "run_times": {"this_property": ["HSE06 single point with band energies, 2 runs (17 atoms, 3×3×3 k-mesh, bands at 7 k-points, spin-polarised): 4.0 to 6.5 min each on 16 vCPUs (AMD EPYC).", "PBEsol+U single point, 2 runs (17 atoms, 16 k-points, spin-polarised): 14 to 17 s each on 4 vCPUs (AMD EPYC).", "PBEsol+U search for the lowest filling of the orbitals (17 atoms, 16 k-points, spin-polarised, light settings): 71 s on 4 vCPUs (AMD EPYC).", "Together these used 2.9 vCPU-hours."]}}